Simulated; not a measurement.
{"formula": "Au(O2)F4", "space_group": "P-1", "property": "refractive index and optical absorption", "method": {"name": "r²SCAN+rVV10 by independent particles, moved to HSE06's gap, without excitons, local fields, phonons or spin–orbit coupling", "program": "dft", "known_error": "In our test on PbTe, whose gap spin–orbit coupling nearly closes, this method falsely made it a solar cell of 28% efficiency."}, "notes": ["Spin–orbit coupling, which is left out, may change the gap and this spectrum.", "The onsets rest on HSE06's gap, which is too narrow in such crystals, and leave out excitons, which lower a real edge and so take back much of that error, or reverse it. In our two tests, that gap lay 0.3 and 0.4 eV above the measured edge of absorption.", "Coordinates of k are in the reciprocal axes of the conventional cell.", "The remaining notes are on the crystal's structure and ground state.", "The ground state's two gaps alone don't show whether spin–orbit coupling has inverted the bands.", "Where the moments lie on non-metals, the gap in r²SCAN+rVV10 can be far narrower than a hybrid functional's.", "With spin–orbit coupling a gap in r²SCAN+rVV10 is usually too narrow, unless the bands are inverted, so it needn't be nearer the real one than the gap without.", "r²SCAN+rVV10 can choose the wrong magnetic order, or give one to a crystal that really has none."], "caution": "Some of these results are doubtful; see the notes after them.", "structure": {"cell": {"a": 4.012, "b": 4.083, "c": 6.259, "alpha": 78.33, "beta": 83.76, "gamma": 87.34}, "sites": [["Au", "1a", 0, 0, 0], ["O", "2i", 0.38, 0.4298, 0.4987], ["F", "2i", 0.1238, 0.5818, 0.1789], ["F", "2i", 0.3712, 0.9638, 0.7839]], "relaxed_in": "r²SCAN+rVV10", "starting_structure": "a calculated one from the Alexandria database"}, "values": {"refractive_index_at_long_wavelengths": 2.39, "electronic_permittivity": 6.02, "refractive_index_at_589_nm": 0.93, "refractive_index_at_589_nm_by_polarisation": {"at 31° from c": 0.5, "at 16° from a": 0.62, "at 24° from b": 1.72}, "birefringence_at_long_wavelengths": 1.342, "birefringence_at_589_nm": 1.221, "abbe_number": null, "onset_of_direct_absorption_at_1_per_μm_eV": 1.3, "onset_above_band_gap_eV": 0.09, "onset_of_direct_absorption_at_10_per_μm_eV": 1.44, "direct_absorption_at_589_nm_per_μm": 23, "efficiency_of_an_ideal_solar_cell_0.5_μm_thick_by_direct_absorption_percent": 30.1}, "ground_state": {"method": "r²SCAN+rVV10", "program": "dft", "energy_above_hull_meV_per_atom": 10, "magnetic_order": "ferromagnetic", "kind_of_order_is_decided_in_this_method": false}, "notes_on_the_results": {"notes": ["Spin–orbit coupling takes much of r²SCAN+rVV10's gap, so this spectrum, which lacks it, may be far from the real one.", "Every transition is moved up by 0.93 eV, which makes the least direct gap 1.30 eV, as in HSE06. The band gap in HSE06 is 1.21 eV, and without phonons nothing is absorbed between the two.", "The transition across r²SCAN+rVV10's least direct gap, at the zone-boundary point k = (0, 0.5, 0), is weak: its Kane energy 2|p|²/m is 0.24 eV, as a mean over polarisations. No transition at that point up to 3.0 eV higher has a mean Kane energy of 1 eV.", "Some polarisation reaches 1 per μm at 1.30 eV, and at 1.45 eV all of them do, a spread of 0.15 eV. The first polarisation lies at 45° from c and the last at 27° from b, 88° apart.", "Up to 8 eV, the mean ε₂, smoothed by 0.1 eV, has 6 peaks, of which the lowest in energy and the most prominent are 14 at 1.6 eV, 3.1 at 2.9 eV, 2.4 at 6.3 eV and 9.0 at 7.4 eV.", "Light of 589 nm lies above the direct gap, so the index there is the real part of a complex one, which we haven't tested and which can change fast with the wavelength. The mean index rises by 0.3807 from 656 to 486 nm, for an Abbe number of -0.2, which doesn't count, since the crystal absorbs at or near those wavelengths.", "The mean indices, the absorption, its onsets and the efficiency are from n and k averaged over the three principal polarisations, whose permittivities are the eigenvalues of the complex tensor. The electronic permittivity is the mean of those eigenvalues in the static limit, and so needn't be the mean index squared. At 589 nm the three polarisations have indices of 0.51, 0.57 and 1.71, and coefficients 4πk/λ of 49, 18 and 2.8 per μm. The principal polarisations aren't all linear here, so their indices differ from those of linear ones, which give the birefringence. The onsets that are given for single polarisations are for linear ones, which needn't be these. Where the polarisations differ much, a real film or powder can be far from their mean, depending on its grains' size and orientation. For the first polarisation, ε₁ is negative, and a flat face would reflect 73% of the light, so the coefficient says how fast light dies away inside the crystal, and not how much of a beam is absorbed. Strong transitions at lower photon energies push at least one polarisation's ε₁ near or below zero there. Local fields and those transitions' lifetimes would move and weaken that resonance, so the values at this wavelength are only rough.", "Sunlight (AM1.5G) offers 39.4 mA/cm² above the band gap of 1.21 eV, of which a film 500 nm thick on a mirror, with no reflection at its front, absorbs 35.7 by direct transitions. With only the radiative loss of a perfect absorber with that gap, a film's efficiency would be 30.1%. That is as uncertain as the absorption near the edge.", "The shift exceeds the gap that it corrects, so the strength of the absorption near the edge is uncertain. Where that absorption is strong, the index is uncertain too, even at long wavelengths. In a magnet one shift for all transitions is crude, and those within an ion's own shell, which colour many such crystals, are missing. Local fields, which are strong in a molecule or a molecular ion, would lower the index most along its bonds, and can halve the birefringence. If p, d or f levels of Au form a band edge, spin–orbit coupling mixes them, which can brighten a weak or forbidden transition, though not one that parity forbids, and can shrink the spread between polarisations.", "The remaining notes are on the crystal's structure and ground state.", "Started from a learned potential's guess instead, DFT relaxes the crystal into another form, with space group P-1 and 13.50 Å³ per atom, which is 6 meV per atom lower, and which the energy above the hull doesn't count.", "The magnetic order is undecided, since the lowest states are too close to rank with confidence.", "The gap depends on the order: in r²SCAN+rVV10 and on the same k-points, another state, with opposed spins and no net moment, has a gap that is 0.09 eV wider."]}, "run_times": {"this_property": ["HSE06 single point with band energies (7 atoms, 75 k-points, bands at 11 k-points, spin-polarised): 17 s on 16 vCPUs (AMD EPYC).", "r²SCAN+rVV10 single point with independent-particle optics (7 atoms, 400 k-points, 200-point k-mesh for the optics, 52 bands, k·p interpolation between the k-points, spin-polarised): 45 s on 16 vCPUs (Intel Xeon).", "r²SCAN+rVV10 single point with independent-particle optics (7 atoms, 400 k-points, 1 k-point for the optics, 9 empty bands, spin-polarised): 27 s on 16 vCPUs (Intel Xeon).", "Together these used 24 vCPU-minutes."]}}